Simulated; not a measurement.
{"formula": "Fr4Br3Cl", "space_group": "Pm-3m", "property": "lattice thermal conductivity", "of": {"temperature_K": 300}, "method": {"name": "the phonons' Boltzmann equation with three-phonon, four-phonon and isotope scattering, and wave-like tunnelling between branches, on forces from r²SCAN+rVV10", "program": "The DFT code, phono3py 4.13 and FourPhonon 1.3, with our own scripts for the force constants", "known_error": "In our tests near 300 K, some in PBEsol, crystals that were too anharmonic for this method or had imaginary modes came out at 0.3 to 4 times the measured value."}, "notes": ["Br and Cl are ordered here on sites with like surroundings, over which a real sample may mix them at random. The conductivity is the ordered model's. Scattering by disorder is left out, so the disordered alloy's may be several times lower, above all where it mixes unlike masses.", "An element's sites are numbered in the order in which the structure lists them.", "Fr is taken as one isotope, and the defects that radioactive decay leaves in a real crystal, which lower its conductivity, are left out.", "Wavevectors q are in the reciprocal axes of the conventional cell.", "The vibrations are calculated without spin–orbit coupling, which can shift them with such heavy atoms.", "The remaining notes are on the crystal's structure and ground state.", "Nearly all the compounds of Fr from which the hull is built are copies of like elements' compounds, so a missing competing phase is likelier than usual.", "The gap of a halide in r²SCAN+rVV10 is typically 25 to 35% too narrow, by our tests.", "With spin–orbit coupling a gap in r²SCAN+rVV10 is usually too narrow, so it needn't be nearer the real one than the gap without."], "caution": "Some of these results are doubtful; see the notes after them.", "values": {"conductivity_W_per_m_K": null}, "structure": {"cell": {"a": 7.303}, "sites": [["Fr", "1a", 0, 0, 0], ["Fr", "3c", 0, 0.5, 0.5], ["Br", "3d", 0.5, 0, 0], ["Cl", "1b", 0.5, 0.5, 0.5]], "relaxed_in": "r²SCAN+rVV10", "starting_structure": "a guess, made by putting other elements into another crystal's structure, with its cell estimated from like compounds, by learned potentials and a fit to DFT's volumes"}, "ground_state": {"method": "r²SCAN+rVV10", "program": "dft", "energy_above_hull_meV_per_atom": 59, "magnetic_order": "none"}, "notes_on_the_results": {"notes": ["The conductivity isn't settled, since in displacements as large as thermal motion's at 300 K the cubic forces are 35.7% of the harmonic ones, and we trust force constants of the lattice at rest only up to 30%. The fitted force constants give no imaginary phonon.", "Its phonons' widths are on average 11.8% of their frequencies, where we trust this perturbation theory only up to 8%. Without four-phonon scattering, whose calculated rates are unsure once they are so high, the mean width would be 6.7%. The solution itself came to 0.91 W/(m K), as a mean over directions. That and the figures below may be far off, and count as no values. In our tests, crystals that were too anharmonic mostly came out at 0.4 to 0.9 times their measured conductivities, but CuI at 4 times. The force constants were fitted to the forces in 62 randomly displaced supercells, with Born charges found by perturbation theory with r²SCAN.", "The heat capacity is 0.84 MJ/(m³ K). In displacements as large as classical thermal motion's, the cubic forces are 36% of the harmonic ones. The strongest bonds set that figure, which says little of a loosely held atom. Over all the modes, most of which carry little heat, the phonons' widths are on average 11.8% of their frequencies, and would be 6.7% without four-phonon scattering. Four-phonon collisions make 29% of the scattering of those that carry the heat.", "Half of the heat is carried by phonons below 23 cm⁻¹, and nine tenths below 39, in a spectrum that reaches 112 and whose widest gap runs from 57 to 72. Half is carried by free paths of over 8.2 nm, in modes that hold 7.4% of the heat capacity. Half is carried by phonons that are faster than 1.4 km/s, and half by those that live longer than 5.6 ps. These medians follow whichever modes still carry the heat, so more scattering can raise them.", "By frequency, 17% of the heat is carried below 15 cm⁻¹, and from there, in steps of 5 cm⁻¹, the shares are 22, 16, 15, 12, 8 and 4%, with 5% above 45. By branch, counted from the lowest at each wavevector, the first 6 carry 17, 15, 11, 10, 9 and 9%, and the other 18 together 29%.", "These are the 8 modes with the largest shares of the heat on this mesh of 1,331 wavevectors, each with its number of equivalent wavevectors, its frequency, speed and lifetime, and their joint share: branch 1 at q = (3/11, 2/11, 1/11), ×48, 14 cm⁻¹, 1.8 km/s, 7.8 ps, 1.4%; branch 1 at q = (4/11, 3/11, 1/11), ×48, 16 cm⁻¹, 1.6 km/s, 9.7 ps, 1.3%; branch 1 at q = (5/11, 4/11, 1/11), ×48, 20 cm⁻¹, 1.4 km/s, 11 ps, 1.2%; branch 1 at q = (5/11, 3/11, 1/11), ×48, 18 cm⁻¹, 1.5 km/s, 9.5 ps, 1.1%; branch 2 at q = (2/11, 1/11, 0), ×24, 12 cm⁻¹, 2.2 km/s, 7.9 ps, 1.1%; branch 1 at q = (4/11, 2/11, 1/11), ×48, 15 cm⁻¹, 1.7 km/s, 7.5 ps, 1.1%; branch 5 at q = (4/11, 2/11, 1/11), ×48, 25 cm⁻¹, 1.9 km/s, 5.5 ps, 1.0%; branch 2 at q = (3/11, 1/11, 0), ×24, 13 cm⁻¹, 2.1 km/s, 8.8 ps, 1.0%. The modes nearest Γ also stand for the longer waves that the mesh misses, so their shares, and those of the lowest frequencies, depend on the mesh. The four-phonon rates are sampled at random, so the lifetime and share of a mode that is scattered mostly that way can be far off.", "It would be 44% higher without four-phonon scattering, the same with one isotope of each element, and 3% lower by relaxation times, which treat every collision as resisting the flow. Tunnelling between modes gives 12% of it, or 0.11 W/(m K), which is left out of the shares of the heat above. In grains of 100 nm, whose walls scatter every phonon, it is 0.83 W/(m K), or 91% as much. That includes 0.11 W/(m K) of tunnelling, which was calculated again with the walls' scattering added to the modes' widths. Of the heat in those grains, tunnelling aside, half is carried below 25 cm⁻¹ and nine tenths below 40, and the lowest three branches carry 40%. Tunnelling isn't calculated again for the mean values without four-phonon scattering and with one isotope of each element, but is held at 0.11 W/(m K).", "By the fitted force constants, the lowest optical mode at Γ is 14 cm⁻¹, with 78% of its kinetic energy on Fr (42% on Fr1 and 36% on Fr2) and 17% on Br; and the lowest mode of the waves that double the cell, at X, is 11 cm⁻¹, moving the atoms mostly across the wavevector, with 73% of its kinetic energy on Fr (45% on Fr1 and 28% on Fr2) and 27% on Br. Under 40 cm⁻¹ the fit can be off by tens of cm⁻¹, and can hide a weak instability. A mode can be low because its atoms are heavy, so these shares needn't show which atom is held most loosely.", "At 300 K its phonons are strongly damped. Heat then also shifts their frequencies, which is left out, and can change the value by a third or more.", "A separate calculation of its harmonic spectrum, by frozen waves, found no imaginary mode at its own wavevectors."]}, "run_times": {"this_property": ["Drawing of randomly displaced supercells: 1 s on 4 vCPUs (AMD EPYC).", "r²SCAN+rVV10 single point, 52 runs: from 27 s (40 atoms, 2 k-points) to 4.7 min (40 atoms, 4 k-points) on 16 vCPUs, summing to 64 min.", "r²SCAN+rVV10 single point, 14 runs (24 atoms, 4 k-points): 69 to 88 s each on 4 vCPUs (AMD EPYC), summing to 19 min.", "r²SCAN DFPT permittivity and Born charges with their ground state (8 atoms, 32 k-points, 32-point k-mesh for the field's response in a reduced basis, 384-point k-mesh for the sum of the electric susceptibility): 1.7 min on 4 vCPUs (AMD EPYC).", "phono3py and FourPhonon, phonon Boltzmann transport with three-phonon scattering and randomly sampled four-phonon processes, after a fit of force constants to given forces (8 atoms, 1,331 three-phonon q-points): 76 s on 16 vCPUs (AMD EPYC).", "Together these used 19 vCPU-hours."]}}